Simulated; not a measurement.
{"material": "Re3B", "space_group": "Cmcm (63)", "method": "Plane-wave PAW DFT in our DFT code, on a perfect, fully ordered crystal, which may really be disordered, or stable only at another pressure or temperature. The main method, r²SCAN, relaxed it at 0 K within its space group, and searched its primitive cell for a lower electronic or magnetic state. Its Fermi surface is in r²SCAN, PBEsol, LAK (the meta-GGA of Lebeda, Aschebrock and Kümmel), HSE06 and r²SCAN with spin–orbit coupling, all from that structure and any moments, with no further search. Spin–orbit coupling is left out unless it's named. The interpolated bands were cut into sheets at a row of energies, for a thermal mean at 295 K, and Chambers's formula was summed over the electrons' semiclassical orbits on them, without magnetic breakdown. Except in any section on phonons, the scattering isn't calculated. Every state is assumed to have either the same mean free path λ or the same relaxation time, whose size then cancels from the weak-field Hall coefficient. In r²SCAN, PBEsol, LAK, HSE06 and r²SCAN with spin–orbit coupling the sheets are the program's coarser ones, since the run with the usual ones failed. The Hall tensors for assumed scattering in r²SCAN, PBEsol, LAK, HSE06 and r²SCAN with spin–orbit coupling, at 295 K, and any bands' parts of them, come instead from further runs, in which our own code summed the weak-field limit of Chambers's formula over the sheets' triangles, with no orbits. Those sheets were cut at the usual accuracy, though in r²SCAN, PBEsol, LAK, HSE06 and r²SCAN with spin–orbit coupling without the program's optional refinement.", "definitions": "The Hall tensor R is that of E = (R B) × J, and is negative for electrons. Its mean is a third of its trace. The Hall density is 1/|eR|, from that mean, and counts the carriers only for a single round pocket. ρλ is the resistivity times an equal path, and its mean is that of the mean conductivity. The Hall mobility is the size of the mean R over the mean resistivity, so in an anisotropic metal it mixes directions. It's left out where the anisotropy is extreme, or puts it above the mobility for every choice of axes. The ballistic conductance is per area of the named plane. x lies along a, y in the plane of a and b, and z at right angles to both.", "tests": "Our tests, as shares of a Hall tensor's largest component (or of 0.5e-10 m³/C, if that is more), for assumed scattering: in the main method, finer meshes and sheets moved about 4,000 metals' tensors at 0 K by a median 0.3%, about one in 100 by over 10%, and the worst by 56%. Our own sum over the triangles stands in for the orbits where the usual sheets failed, where ρλ differs over tenfold between directions, or where the tensors at 0 and 295 K lie very far apart. In PBEsol, VASP with BoltzTraP2 repeated 131 cells of up to 8 atoms within a median 2.5% for equal paths and 5% for equal times, though a tenth were over about 20% off, and the worst 73%. The finer settings moved the mean transverse magnetoresistance at 100 T nm by a median 0.3% of itself and up to 20%, where it's over 0.001%. HSE06's k-mesh is twice as coarse as the others', and neither it nor the phonons' meshes were tested.", "lab_check": "Our Hall coefficients missed their lab check, which was fixed beforehand for equal paths. In 15 nonmagnetic compounds at room temperature, two of them silicides and none an aluminide, the main method's differed from the measured ones by a median 59%, with one sign wrong, and 5 of 14 elements' signs were wrong too. For equal times the compounds' differed by 57%, with no sign wrong. With the phonons' own scattering they differed by 39%, with no sign wrong, in the 14 that gave a value. Most of the measurements are of films or were read off figures, and three doubtful ones were left out. Other studies of three of our worst misses, which we looked for only afterwards, differ from those used by up to tenfold and lie nearer to ours, so these figures may overstate our errors up to twofold.", "series": ["The B–Re system: Hall coefficients"], "doubts": ["Some of these results are doubtful; see the notes after them."], "with_the_phonons'_scattering": "Its phonons weren't calculated, so its stability is unchecked too.", "Hall_coefficient_at_295_K_for_assumed_scattering_1e-10_m3_C": {"r²SCAN": {"equal_mean_free_paths": {"field along a": -2.2, "field along b": -0.015, "field along c": -1.51, "mean": -1.24}, "equal_relaxation_times": {"field along a": -1.59, "field along b": -0.746, "field along c": -0.788, "mean": -1.04}}, "PBEsol": {"equal_mean_free_paths": {"field along a": -1.98, "field along b": -0.05, "field along c": -1.61, "mean": -1.21}, "equal_relaxation_times": {"field along a": -1.36, "field along b": -0.748, "field along c": -0.792, "mean": -0.968}}, "LAK": {"equal_mean_free_paths": {"field along a": -2.44, "field along b": 0.088, "field along c": -1.37, "mean": -1.24}, "equal_relaxation_times": {"field along a": -1.82, "field along b": -0.706, "field along c": -0.811, "mean": -1.11}}, "HSE06": {"equal_mean_free_paths": {"field along a": -2.44, "field along b": 0.152, "field along c": -1.53, "mean": -1.27}, "equal_relaxation_times": {"field along a": -1.83, "field along b": -0.604, "field along c": -0.795, "mean": -1.08}}, "r²SCAN with spin–orbit coupling": {"equal_mean_free_paths": {"field along a": -1.18, "field along b": -0.086, "field along c": -1.36, "mean": -0.874}, "equal_relaxation_times": {"field along a": -0.737, "field along b": -0.39, "field along c": -0.605, "mean": -0.577}}}, "its_mean_for_equal_paths": {"sign": "All 5 methods with a value have it negative, though they share that assumption.", "range_across_methods_1e-10_m3_C": 0.396, "as_percent_of_their_mean_size": 34.0}, "from_that_mean": {"r²SCAN": {"sign": "as of electrons", "Hall_density_1e22_per_cm3": 5.04, "Hall_density_per_atom": 0.62, "Hall_mobility_for_each_nm_of_path_cm2_V_s": 1.33}, "PBEsol": {"sign": "as of electrons", "Hall_density_1e22_per_cm3": 5.14, "Hall_density_per_atom": 0.633, "Hall_mobility_for_each_nm_of_path_cm2_V_s": 1.31}, "LAK": {"sign": "as of electrons", "Hall_density_1e22_per_cm3": 5.02, "Hall_density_per_atom": 0.618, "Hall_mobility_for_each_nm_of_path_cm2_V_s": 1.32}, "HSE06": {"sign": "as of electrons", "Hall_density_1e22_per_cm3": 4.91, "Hall_density_per_atom": 0.604, "Hall_mobility_for_each_nm_of_path_cm2_V_s": 1.35}, "r²SCAN with spin–orbit coupling": {"sign": "as of electrons", "Hall_density_1e22_per_cm3": 7.14, "Hall_density_per_atom": 0.879, "Hall_mobility_for_each_nm_of_path_cm2_V_s": 0.846}}, "by_band_in_r²SCAN_for_equal_paths": {"about": "The bands near the Fermi level, upwards in energy, but for those with next to no part. Two that a screw axis sticks together on a face of the zone count as one.", "bands": [{"percent_of_the_conductivity": 37.9, "part_of_the_mean_Hall_coefficient_1e-10_m3_C": 0.493}, {"percent_of_the_conductivity": 60.7, "part_of_the_mean_Hall_coefficient_1e-10_m3_C": -1.33}, {"percent_of_the_conductivity": 1.4, "part_of_the_mean_Hall_coefficient_1e-10_m3_C": -0.402}]}, "magnetoresistance": {"about": "The rise of the resistivity in a field, in % and to no finer than 0.001, for equal paths. It depends only on the field times the path. A mean is over fields and currents along x, y and z. These values have no lab check.", "transverse_mean": {"r²SCAN": {"100 T nm": 2.2, "1000 T nm": 39.0}, "PBEsol": {"100 T nm": 2.2, "1000 T nm": 39.0}, "LAK": {"100 T nm": 2.2, "1000 T nm": 39.0}, "HSE06": {"100 T nm": 2.2, "1000 T nm": 38.0}, "r²SCAN with spin–orbit coupling": {"100 T nm": 1.6, "1000 T nm": 35.0}}, "longitudinal_mean": {"r²SCAN": {"100 T nm": 1.1, "1000 T nm": 17.0}, "PBEsol": {"100 T nm": 1.2, "1000 T nm": 17.0}, "LAK": {"100 T nm": 1.2, "1000 T nm": 18.0}, "HSE06": {"100 T nm": 1.2, "1000 T nm": 17.0}, "r²SCAN with spin–orbit coupling": {"100 T nm": 0.66, "1000 T nm": 14.0}}, "in_r²SCAN_at_100_T_nm": {"field along x": {"current along x": 0.82, "current along y": 3.0, "current along z": 2.4}, "field along y": {"current along x": 1.6, "current along y": 1.6, "current along z": 2.4}, "field along z": {"current along x": 0.97, "current along y": 2.8, "current along z": 1.0}}}, "Fermi_surface": {"r²SCAN": {"rho_lambda_1e-16_ohm_m2": {"along a": 7.23, "along b": 15.9, "along c": 8.3, "mean": 9.33}, "mean_speed_1e5_m_s": 5.13, "ballistic_conductance_1e15_S_m2": {"(001)": 0.83, "(100)": 0.92, "(010)": 0.536, "(110)": 0.899, "(101)": 0.935, "(011)": 0.77, "(111)": 0.913}}, "PBEsol": {"rho_lambda_1e-16_ohm_m2": {"along a": 7.19, "along b": 15.4, "along c": 8.36, "mean": 9.27}, "mean_speed_1e5_m_s": 4.91, "ballistic_conductance_1e15_S_m2": {"(001)": 0.826, "(100)": 0.926, "(010)": 0.549, "(110)": 0.905, "(101)": 0.94, "(011)": 0.772, "(111)": 0.918}}, "LAK": {"rho_lambda_1e-16_ohm_m2": {"along a": 7.31, "along b": 16.8, "along c": 8.13, "mean": 9.39}, "mean_speed_1e5_m_s": 5.26, "ballistic_conductance_1e15_S_m2": {"(001)": 0.843, "(100)": 0.914, "(010)": 0.518, "(110)": 0.892, "(101)": 0.929, "(011)": 0.772, "(111)": 0.906}}, "HSE06": {"rho_lambda_1e-16_ohm_m2": {"along a": 7.34, "along b": 16.5, "along c": 8.29, "mean": 9.45}, "mean_speed_1e5_m_s": 5.92, "ballistic_conductance_1e15_S_m2": {"(001)": 0.831, "(100)": 0.908, "(010)": 0.523, "(110)": 0.887, "(101)": 0.922, "(011)": 0.762, "(111)": 0.9}}, "r²SCAN with spin–orbit coupling": {"rho_lambda_1e-16_ohm_m2": {"along a": 7.62, "along b": 19.2, "along c": 9.33, "mean": 10.3}, "mean_speed_1e5_m_s": 4.69, "ballistic_conductance_1e15_S_m2": {"(001)": 0.734, "(100)": 0.859, "(010)": 0.461, "(110)": 0.833, "(101)": 0.871, "(011)": 0.679, "(111)": 0.846}}}, "at_0_K": {"Hall_coefficient_1e-10_m3_C": {"r²SCAN": {"equal_mean_free_paths": {"field along a": -2.42, "field along b": -0.04, "field along c": -1.47, "mean": -1.31}, "equal_relaxation_times": {"field along a": -1.79, "field along b": -0.763, "field along c": -0.862, "mean": -1.14}}}, "largest_change_of_a_component_with_finer_meshes_and_sheets_in_r²SCAN": {"equal_mean_free_paths": {"1e-10_m3_C": 0.004, "percent_of_the_largest_component": 0.2}, "equal_relaxation_times": {"1e-10_m3_C": 0.004, "percent_of_the_largest_component": 0.2}}}, "copper_calculated_likewise": {"Hall_coefficient_at_295_K_1e-10_m3_C": {"with_the_phonons'_scattering": {"r²SCAN": -0.399, "PBEsol": -0.389, "RPBE": -0.477}, "equal_mean_free_paths": {"r²SCAN": -0.357, "PBEsol": -0.358, "LAK": -0.35, "HSE06": -0.375}, "equal_relaxation_times": {"r²SCAN": -0.452, "PBEsol": -0.453, "LAK": -0.444, "HSE06": -0.472}}, "transverse_magnetoresistance_at_100_T_nm_percent": {"r²SCAN": 0.027, "PBEsol": 0.027, "LAK": 0.027, "HSE06": 0.028}}, "structure_in_r²SCAN": {"conventional_cell": {"lengths_A": [2.8972, 9.3407, 7.28], "angles_deg": [90.0, 90.0, 90.0]}, "primitive_vectors_A": [[1.4486, -4.6703, 0.0], [1.4486, 4.6703, 0.0], [0.0, 0.0, 7.28]], "fractional_sites": [["Re", 0.9244, 0.0756, 0.25], ["Re", 0.0756, 0.9244, 0.75], ["Re", 0.6335, 0.3665, 0.0646], ["Re", 0.3665, 0.6335, 0.5646], ["Re", 0.6335, 0.3665, 0.4354], ["Re", 0.3665, 0.6335, 0.9354], ["B", 0.2457, 0.7543, 0.25], ["B", 0.7543, 0.2457, 0.75]]}, "notes_on_the_results": {"doubts": ["In HSE06 the program warned of a possible lower state, with a gap or unpaired spins, though true metals can get that warning too. None was searched for.", "In r²SCAN its ρλ differs 2.2-fold between directions, so a polycrystal's Hall coefficient can lie far from this mean."]}, "run_times": ["r²SCAN relaxation of the crystal, with a search for lower electronic states, in our DFT code (8 atoms): 221 s on 32 vCPUs (AMD EPYC 9755).", "r²SCAN Fermi sheets at 295 K, with their orbits in a magnetic field, in our DFT code, in which at least one calculation stopped for want of memory: 76 s on 16 vCPUs (AMD EPYC).", "r²SCAN Fermi sheets at 295 K, with their orbits in a magnetic field, in our DFT code (8 atoms): 122 s on 16 vCPUs (Intel Xeon).", "r²SCAN Fermi sheets at 0 K, with their orbits in a magnetic field, in our DFT code, 2 runs (8 atoms): 27 to 66 s each on 16 vCPUs (AMD EPYC).", "PBEsol Fermi sheets at 295 K, with their orbits in a magnetic field, in our DFT code, in which at least one calculation stopped for want of memory: 68 s on 16 vCPUs (AMD EPYC).", "PBEsol Fermi sheets at 295 K, with their orbits in a magnetic field, in our DFT code (8 atoms): 49 s on 16 vCPUs (AMD EPYC).", "LAK Fermi sheets at 295 K, with their orbits in a magnetic field, in our DFT code, in which at least one calculation stopped for want of memory: 224 s on 16 vCPUs (Intel Xeon).", "LAK Fermi sheets at 295 K, with their orbits in a magnetic field, in our DFT code (8 atoms): 65 s on 16 vCPUs (AMD EPYC).", "HSE06 Fermi sheets at 295 K, with their orbits in a magnetic field, in our DFT code, in which at least one calculation stopped for want of memory: 239 s on 16 vCPUs (Intel Xeon).", "HSE06 Fermi sheets at 295 K, with their orbits in a magnetic field, in our DFT code (8 atoms): 247 s on 16 vCPUs (Intel Xeon).", "r²SCAN with spin–orbit coupling Fermi sheets at 295 K, with their orbits in a magnetic field, in our DFT code, in which at least one calculation stopped for want of memory: 224 s on 16 vCPUs (AMD EPYC).", "r²SCAN with spin–orbit coupling Fermi sheets at 295 K, with their orbits in a magnetic field, in our DFT code (8 atoms): 71 s on 16 vCPUs (AMD EPYC).", "r²SCAN Fermi sheets at 295 K, for the sum over their triangles, in our DFT code (8 atoms): 40 s on 16 vCPUs (AMD EPYC).", "PBEsol Fermi sheets at 295 K, for the sum over their triangles, in our DFT code (8 atoms): 56 s on 16 vCPUs (AMD EPYC).", "LAK Fermi sheets at 295 K, for the sum over their triangles, in our DFT code (8 atoms): 213 s on 16 vCPUs (Intel Xeon).", "HSE06 Fermi sheets at 295 K, for the sum over their triangles, in our DFT code (8 atoms): 103 s on 16 vCPUs (AMD EPYC).", "r²SCAN with spin–orbit coupling Fermi sheets at 295 K, for the sum over their triangles, in our DFT code (8 atoms): 110 s on 16 vCPUs (AMD EPYC)."]}